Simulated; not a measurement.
{"formula": "Bi2S6O21", "space_group": "P-1", "property": "spin–orbit splittings at the band edges", "method": {"name": "r²SCAN with spin–orbit coupling", "program": "dft", "known_error": "In our tests on 11 semiconductors with no atom heavier than tellurium, r²SCAN's split-off energies were typically 5% under the measured ones (in Carrier and Wei, arXiv:cond-mat/0403409), while its gaps are usually too narrow, and its spin splittings have had only one test against measurement (Sakano et al., arXiv:1205.3005)."}, "notes": ["The bands, and so the gap, were made self-consistent with spin–orbit coupling, with no atom moved.", "The crystal has an inversion, which with time reversal keeps every level twofold, so no band's spins are split.", "Coordinates of k are in the reciprocal axes of the conventional cell.", "The remaining notes are on the crystal's structure and ground state.", "A crystal with this formula and space group has been made, but this one began from another, predicted structure, and needn't have the same arrangement of atoms.", "Without spin–orbit coupling, a wide gap in r²SCAN+rVV10 of an oxide of Bi is typically within about 10% of the measured edge of absorption.", "With spin–orbit coupling a gap in r²SCAN+rVV10 is usually too narrow, so it needn't be nearer the real one than the gap without."], "caution": "The crystal's structure or ground state is in some doubt; see the notes after the results.", "structure": {"cell": {"a": 6.54, "b": 10.185, "c": 11.474, "alpha": 91.13, "beta": 97.35, "gamma": 94.39}, "sites": [["Bi", "2i", 0.0906, 0.0944, 0.2668], ["Bi", "2i", 0.3416, 0.4136, 0.7239], ["S", "2i", 0.0838, 0.8098, 0.4493], ["S", "2i", 0.1296, 0.446, 0.2349], ["S", "2i", 0.1658, 0.1698, 0.9296], ["S", "2i", 0.2218, 0.6736, 0.9089], ["S", "2i", 0.4247, 0.0672, 0.7746], ["S", "2i", 0.4673, 0.702, 0.5419], ["O", "2i", 0.0169, 0.5118, 0.6894], ["O", "2i", -0.0118, 0.0975, 0.8615], ["O", "2i", 0.0052, 0.4216, 0.1068], ["O", "2i", 0.029, 0.7978, 0.5672], ["O", "2i", 0.0706, 0.2474, 0.6423], ["O", "2i", 0.166, 0.9414, 0.4234], ["O", "2i", 0.1878, 0.7776, 0.8245], ["O", "2i", 0.1698, 0.165, 0.0545], ["O", "2i", 0.2127, 0.3225, 0.2698], ["O", "2i", 0.2107, 0.302, 0.8885], ["O", "2i", 0.2477, 0.7121, 0.0296], ["O", "2i", 0.2681, 0.7153, 0.4406], ["O", "2i", 0.2396, 0.0076, 0.7032], ["O", "2i", 0.2905, 0.5474, 0.2191], ["O", "2i", 0.3686, 0.5831, 0.8756], ["O", "2i", 0.381, 0.6272, 0.6325], ["O", "2i", 0.4115, 0.0191, 0.2044], ["O", "2i", 0.364, 0.0869, 0.9072], ["O", "2i", 0.4058, 0.3741, 0.5253], ["O", "2i", 0.4472, 0.1668, 0.4233], ["O", "2i", 0.5107, 0.803, 0.2637]], "relaxed_in": "r²SCAN+rVV10", "starting_structure": "a calculated one from the Alexandria database"}, "values": {"r²SCAN_gap_without_the_coupling_eV": 5.01, "r²SCAN_gap_with_the_coupling_eV": 3.87, "valence_top_at": "zone-boundary point k = (0.5, 0, −0.5)", "conduction_bottom_at": "near k = (−0.08, 0.08, 0.5)", "valence_spin_splitting_meV": 0, "valence_spin_splitting_coefficient_α_eV_Å": 0, "conduction_spin_splitting_meV": 0, "conduction_spin_splitting_coefficient_α_eV_Å": 0}, "ground_state": {"method": "r²SCAN+rVV10", "program": "dft", "energy_above_hull_meV_per_atom": 0, "magnetic_order": "none"}, "notes_on_the_results": {"notes": ["Without the coupling, neither edge is a threefold level that lies clear of the other bands, so no split-off energy is given.", "The remaining notes are on the crystal's structure and ground state.", "The crystal's relaxation moved far from the starting structure.", "The crystal's strongest bonds, judged by their lengths, formed layers before its relaxation, and now form a three-dimensional network.", "The ground state's band edges weren't searched for again with spin–orbit coupling, so its gap with that may be too wide."]}, "run_times": {"this_property": ["r²SCAN single point, 2 runs (58 atoms): 14 s (16 k-points) and 39 s (60 k-points) on 16 vCPUs (AMD EPYC).", "r²SCAN single point with band energies, 2 runs (58 atoms, 16 k-points): 20 s (bands at 14 k-points) and 51 s (bands at 63 k-points) on 16 vCPUs (AMD EPYC).", "r²SCAN+SOC single point with band energies (58 atoms, 16 k-points, with a search for the band edges over many further k-points): 92 s on 16 vCPUs (AMD EPYC).", "Together these used 58 vCPU-minutes."]}}